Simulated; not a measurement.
{"formula": "La8Sn3Sb3", "space_group": "C2", "property": "relaxed structure and formation energy", "method": {"name": "r²SCAN+rVV10", "program": "dft", "known_error": "On compounds with a large volume per atom in our tests, it missed measured formation enthalpies by 0.06 eV per atom and volumes by 1.7% on average. Its competing phases and elements may have used any of our builds. Put on one zero, their energies agreed within 0.13 meV per atom in nine of ten, but about one magnetic run in fifty ended in another state."}, "notes": ["A learned potential took the relaxation's first steps, and DFT finished it. No distortion of lower symmetry was looked for, except any that an order of spins or orbitals brings, so the crystal may be unstable against one.", "The values with spin–orbit coupling rest on a further run, with no atom moved and the spins started along c. All the others leave it out.", "The hull is built from a list of measured and predicted phases of these elements, in the same method. Most of those were relaxed by a learned potential and then loosely by DFT, which in a few left the potential's cell as it was.", "The states at the Fermi level are averaged over about 0.1 eV.", "A label such as La1 counts that element's sites, in the structure's order.", "The formation energy is relative to double hcp La, grey Sn and rhombohedral Sb.", "Our list of phases has no other structure of this formula, so none was compared."], "caution": "Some of these results are doubtful; see the notes after them.", "structure": {"cell": {"a": 13.771, "b": 9.737, "c": 9.725, "beta": 134.95}, "sites": [["La", "4c", 0.0696, 0, 0.7502], ["La", "4c", 0.0714, 0.3582, 0.8912], ["La", "4c", 0.1786, 0.7497, 0.2494], ["La", "4c", 0.1789, 0.6105, 0.6092], ["Sn", "2a", 0, 0.0552, 0], ["Sn", "4c", 0.1246, 0.6793, 0.8753], ["Sb", "2b", 0, 0.3038, 0.5], ["Sb", "4c", 0.2492, 0.4297, 0.3744]], "relaxed_in": "r²SCAN+rVV10", "before_relaxation": {"source": "a guess, made by putting other elements into another crystal's structure, and relaxing or resizing it with learned potentials", "space_group": "C2", "cell": {"a": 13.81, "b": 9.767, "c": 9.759, "beta": 134.87}, "sites": [["La", "4c", 0.0704, 0, 0.752], ["La", "4c", 0.0708, 0.3613, 0.8903], ["La", "4c", 0.1784, 0.7505, 0.2473], ["La", "4c", 0.1807, 0.611, 0.6126], ["Sn", "2a", 0, 0.0545, 0], ["Sn", "4c", 0.1257, 0.6805, 0.8762], ["Sb", "2b", 0, 0.306, 0.5], ["Sb", "4c", 0.2498, 0.4306, 0.3748]]}}, "values": {"formation_energy_eV_per_atom": -1.139, "energy_above_hull_meV_per_atom": 1, "cohesive_energy_eV_per_atom": 4.9, "band_gap_eV": 0.0, "states_at_fermi_level_per_eV_per_atom": 0.96, "unenhanced_sommerfeld_coefficient_mJ_per_K2_per_mol_of_atoms": 2.26, "density_g_per_cm3": 6.59, "volume_Å3_per_atom": 32.96, "magnetic_order": "ferromagnetic", "kind_of_order_is_decided_in_this_method": false, "net_moment_μB_per_formula_unit": 1.86, "formation_energy_with_spin_orbit_eV_per_atom": -1.143, "band_gap_with_spin_orbit_eV": 0.0, "dimensions_of_bonding": 3, "is_polar": true, "nearest_neighbours_Å": {"La–Sn": 3.22, "La–Sb": 3.23}, "neighbours": {"La1 and La4": "3 Sn at 3.22 to 3.52 Å, 3 Sb at 3.23 to 3.53 Å and 3 La at 3.74 to 3.78 Å", "La2 and La3": "3 Sb at 3.23 to 3.51 Å, 3 Sn at 3.23 to 3.51 Å and 3 La at 3.74 to 3.78 Å", "Sn1 and Sn2": "8 La at 3.22 to 3.52 Å", "Sb1 and Sb2": "8 La at 3.23 to 3.53 Å"}, "lowest_mixture_of_other_formulas": [{"formula": "La4Sn2Sb", "space_group": "I-42d", "share_of_atoms": 0.75, "formation_energy_eV_per_atom": -1.074, "structure_is_from": "Alexandria"}, {"formula": "La4Sb3", "space_group": "I-43d", "share_of_atoms": 0.25, "formation_energy_eV_per_atom": -1.338, "structure_is_from": "the Materials Project"}], "energy_above_that_mixture_meV_per_atom": 1}, "notes_on_the_results": {"notes": ["The relaxed crystal is itself among the listed phases, one built by analogy with a form of La₈Bi₃Sb₃.", "The magnetic order is undecided, since the lowest states are too close to rank with confidence. DFT often gives a metal weak moments that the real one lacks, so this one's may not be real.", "Its states at the Fermi level have no value with spin–orbit coupling, since the ground state and the further runs with it and without it don't all have the same net moment, which may or may not be the coupling's doing."]}, "run_times": {"relaxation_and_ground_state": ["The learned potential PET-MAD, first guess at the structure, which DFT may not use (14 atoms): 10 s on 4 vCPUs (AMD EPYC).", "r²SCAN+rVV10 single point, 15 runs (14 atoms): from 11 s (72 k-points, light settings) to 2.2 min (72 k-points, spin-polarised, light settings) on 16 vCPUs (AMD EPYC), summing to 14 min.", "r²SCAN+rVV10 relaxation (14 atoms, 105 k-points, spin-polarised, 5 steps): 84 s on 16 vCPUs (AMD EPYC).", "r²SCAN+rVV10 single point with band energies, 3 runs (14 atoms, 192 k-points, spin-polarised): from 99 s (bands at 5 k-points) to 3.3 min (bands at 171 k-points) on 16 vCPUs, summing to 7.2 min.", "r²SCAN+rVV10 single point with density of states, 2 runs (14 atoms, 45 k-points, 360-point k-mesh for the density of states, spin-polarised): 71 to 99 s each on 16 vCPUs (AMD EPYC).", "r²SCAN+rVV10+SOC single point with density of states (14 atoms, 45 k-points, 360-point k-mesh for the density of states): 5.8 min on 16 vCPUs (AMD EPYC).", "Together these used 8.4 vCPU-hours."]}}